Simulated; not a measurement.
{"property": "formation energy of a vacancy, by several methods", "host": "Cu2O", "host_structure": "cuprite", "defect": "neutral vacancy of O", "charge": 0, "unpaired_electrons": 0, "definition": "The energy to take one atom of O out of the crystal and into half a free O₂ molecule in its triplet, which each method calculates in a box of 11 Å at Γ, with no empirical correction. The vacancy was relaxed from one slightly shaken start, and no other form or spin was sought. The neutral state needn't be the stable one.", "in_every_method": "The structures are r²SCAN's, in fixed supercells on the host's r²SCAN lattice, and the other methods' values are at those. A method shares the doubts of those that it builds on. There is no zero-point, thermal or spin–orbit term, and the two functionals have no added dispersion term. The values are for supercells with no spin polarisation, and a state with opposite moments on two parts of the defect can be lower.", "check_against_measurements": "The measured energies are few and unsure, and were converted to these references. Those of O vacancies are in MgO, SrO, BaO, Cu₂O and ThO₂, where ThO₂'s is of an ionised vacancy, and the methods agree far better with each other than with MgO's, BaO's and ThO₂'s. Those of F centres are in CsCl, CsBr and CsI.", "methods": [{"method": "r²SCAN", "program": "dft", "how": "Plane-wave PAW DFT at 520 eV, in 192 sites. The structures were relaxed with one mean-value k-point, and the value is from single points with 2×2×2 k-points.", "known_error": "It missed 5 measured O vacancies by 0.98 eV on average (at worst 1.89 too low), and 3 F centres by 0.27.", "formation_energy_eV": 2.25}, {"method": "HSE06", "program": "dft", "how": "r²SCAN's value, plus the change from r²SCAN to HSE06 in self-consistent single points, in 96 sites at 520 eV with 2×2×2 k-points.", "known_error": "It missed 5 measured O vacancies by 1.25 eV on average (at worst 2.31 too low), and 3 F centres by 0.53.", "formation_energy_eV": 2.2}, {"method": "RPA+ on r²SCAN's orbitals", "program": "dft", "how": "r²SCAN's value, plus the change from r²SCAN to exact exchange with random-phase correlation and a local short-range correction, evaluated once on r²SCAN's orbitals. That is for the whole cell of 96 sites at 500 eV, without the cores' correlation, at the one k-point (½, ½, 0).", "known_error": "It missed 5 measured O vacancies by 0.90 eV on average (at worst 1.82 too low), and 3 F centres by 0.13.", "formation_energy_eV": 2.49, "each_run_with_its_scf": ["58.5 minutes on 60 vCPUs, with 46 GiB", "40.7 minutes on 60 vCPUs, with 46 GiB", "0.5 minutes on 32 vCPUs, with 3 GiB"]}, {"method": "RPA+ on HSE06's orbitals", "program": "dft", "how": "HSE06's value, plus the change from HSE06 to exact exchange with random-phase correlation and a local short-range correction, evaluated once on HSE06's orbitals. That is for the whole cell of 96 sites at 500 eV, without the cores' correlation, at the one k-point (½, ½, 0).", "known_error": "It missed 5 measured O vacancies by 0.86 eV on average (at worst 1.76 too low), and 3 F centres by 0.12.", "formation_energy_eV": 2.51, "each_run_with_its_scf": ["169.2 minutes on 60 vCPUs, with 64 GiB", "159.3 minutes on 60 vCPUs, with 64 GiB", "1.1 minutes on 32 vCPUs, with 3 GiB"]}, {"method": "CCSD(T) embedded in RPA+", "program": "dft", "how": "The value in RPA+ on HSE06's orbitals, plus the change when coupled cluster with singles, doubles and perturbative triples replaces it for 80 electrons on and around 1 O and 4 Cu in the perfect crystal, and for the same region with its defect, in the same cell and at the same k-point. It keeps about 8 to 11 virtual natural orbitals for each occupied one, with an MP2 correction for more. The rest of the crystal stays in RPA+. The molecule is wholly in CCSD(T).", "known_error": "It missed 5 measured O vacancies by 0.84 eV on average (at worst 1.71 too low), and 3 F centres by 0.05. More virtual orbitals raised MgO's by 0.03 eV, but a Schottky pair's in NaCl by 0.27. No larger region was tried, and it could move a value by tenths of an eV.", "formation_energy_eV": 2.4, "each_run_with_its_scf_and_rpa": ["221.9 minutes on 60 vCPUs, with 83 GiB", "114.8 minutes on 60 vCPUs, with 77 GiB", "1.1 minutes on 32 vCPUs, with 3 GiB", "3.3 minutes on 32 vCPUs, with 8 GiB"]}], "warnings_in_those_runs": {"correlation_precision": "With these settings, the correlated method runs partly below double precision."}, "structures": {"about": "r²SCAN's places in the smaller cell, in Å, of the atoms near the change, in the perfect crystal and then with each defect. A star marks CCSD(T)'s region.", "unit_cell_ang": [[4.246, 0.0, 0.0], [0.0, 4.246, 0.0], [0.0, 0.0, 4.246]], "supercell_ang": [[8.491, 0.0, 8.491], [0.0, 8.491, 8.491], [-8.491, 0.0, 8.491]], "atoms": ["O* 0.00 0.00 0.00 → absent", "Cu* 1.06 -1.06 1.06 → 0.86 -0.86 0.86", "Cu* -1.06 1.06 1.06 → -0.86 0.87 0.85", "Cu* -1.06 -1.06 -1.06 → -0.86 -0.86 -0.87", "Cu* 1.06 1.06 -1.06 → 0.86 0.87 -0.86"]}, "run_times": ["r²SCAN relaxation of the crystal, in the DFT code (6 atoms): 14 s on 16 vCPUs (AMD EPYC).", "r²SCAN relaxation, in the DFT code, 3 runs (2 to 191 atoms): 8 to 116 s each on 16 vCPUs (AMD EPYC).", "r²SCAN single point, in the DFT code, 5 runs (2 to 192 atoms): 11 to 296 s each on 16 vCPUs (AMD EPYC).", "HSE06 single point, in the DFT code, 3 runs (2 to 96 atoms): 15 to 309 s each on 16 vCPUs (AMD EPYC).", "RPA+ single point on r²SCAN's orbitals, in the DFT code, 2 runs (95 to 96 atoms): 2,441 to 3,514 s each on 60 vCPUs (AMD EPYC, Intel Xeon).", "RPA+ single point, in the DFT code, 2 runs (2 atoms): 34 to 67 s each on 32 vCPUs (Intel Xeon).", "RPA+ single point, in the DFT code, 2 runs (95 to 96 atoms): 9,560 to 10,153 s each on 60 vCPUs (Intel Xeon).", "CCSD(T) within RPA+ single point, in the DFT code, 2 runs (95 to 96 atoms): 6,890 to 13,314 s each on 60 vCPUs (AMD EPYC, Intel Xeon).", "CCSD(T) within RPA+ single point, in the DFT code (2 atoms): 201 s on 32 vCPUs (Intel Xeon)."]}